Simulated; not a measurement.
{"formula": "YVO3", "space_group": "C2/c", "property": "lattice thermal conductivity", "of": {"temperature_K": 300}, "method": {"name": "the phonons' Boltzmann equation with three-phonon, four-phonon and isotope scattering but none by spins, and wave-like tunnelling between branches, on forces from r²SCAN+U", "program": "The DFT code, phono3py 4.13 and FourPhonon 1.3, with our own scripts for the force constants", "known_error": "Our test against measurement left out runs that failed such a check."}, "notes": ["The crystal is taken as perfectly ordered, and any mixing of its elements on one kind of site, as in a solid solution, would usually lower the conductivity, and greatly if their masses differ widely.", "An element's sites are numbered in the order in which the structure lists them.", "Wavevectors q are in the reciprocal axes of the conventional cell.", "The remaining notes are on the crystal's structure and ground state.", "In our tests on oxides, the gap in r²SCAN with a U missed measured ones by 0.5 eV on average, and was about as often too wide as too narrow.", "r²SCAN+U can choose the wrong magnetic order, or give one to a crystal that really has none."], "caution": "Some of these results are doubtful; see the notes after them.", "structure": {"cell": {"a": 9.627, "b": 5.501, "c": 9.219, "beta": 110.49}, "sites": [["Y", "8f", 0.1418, 0.1905, 0.6338], ["V", "4c", 0.25, 0.25, 0], ["V", "4e", 0, 0.2814, 0.25], ["O", "8f", 0.0667, 0.2266, 0.0702], ["O", "8f", 0.1484, 0.4596, 0.8252], ["O", "8f", 0.1706, 0.0411, 0.3653]], "relaxed_in": "r²SCAN+U (U = 1 eV on V)", "starting_structure": "a calculated one from the Alexandria database"}, "values": {"conductivity_W_per_m_K": null}, "ground_state": {"method": "r²SCAN+U", "program": "dft", "energy_above_hull_meV_per_atom": 50, "magnetic_order": "antiferromagnetic"}, "notes_on_the_results": {"notes": ["The conductivity isn't settled, since the fitted force constants miss the cubic forces by 26.5%, where the limit is 25%. That is a failure of the fit, which in a magnet or a metal can come of the electrons changing their state as the atoms move.", "The solution itself came to 5.82 W/(m K), as a mean over directions. That and the figures below may be far off, and count as no values. The force constants were fitted to the forces in 36 randomly displaced supercells, with Born charges found by perturbation theory with PBEsol+U, on the crystal as relaxed in that, with a U of 2.4 eV on V.", "By direction, the solution came to 5.21 W/(m K) along a, 5.53 along b and 6.13 along c, and its principal values are 4.98, 5.53 and 6.95. The lowest lies 20° from a.", "The forces are those of the antiferromagnetic state that was calculated, at 0 K. Its spins or orbitals then have less symmetry than the crystal, so the fit averages the force constants over their domains, and misses the harmonic forces by 1.2%. Heat that the spins carry is left out, and so is their scattering of phonons. That scattering would lower the lattice's part, above all where the spins are disordered. In our test at 300 K, MnF₂, MnO and MnTe, and NiO and Fe₂O₃ with a U, came out at 0.7 to 1.4 times their measured conductivities, but Cr₂O₃ at 3.4 times.", "The heat capacity is 2.83 MJ/(m³ K). In displacements as large as classical thermal motion's, the cubic forces are 15% of the harmonic ones. The strongest bonds set that figure, which says little of a loosely held atom. Over all the modes, most of which carry little heat, the phonons' widths are on average 2.1% of their frequencies. Four-phonon collisions make 4% of the scattering of those that carry the heat.", "Half of the heat is carried by phonons below 62 cm⁻¹, and nine tenths below 235, in a spectrum that reaches 702. Half is carried by free paths of over 44 nm, in modes that hold 0.48% of the heat capacity. Half is carried by phonons that are faster than 3.2 km/s, and half by those that live longer than 10 ps. These medians follow whichever modes still carry the heat, so more scattering can raise them.", "By frequency, in steps of 50 cm⁻¹ from zero, the shares of the heat are 27, 46, 11, 3, 3, 3 and 2%, with 4% above 350. By branch, counted from the lowest at each wavevector, the first 6 carry 21, 28, 25, 3, 5 and 2%, and the other 54 together 17%.", "These are the 8 modes with the largest shares of the heat on this mesh of 350 wavevectors, each with its number of equivalent wavevectors, its frequency, speed and lifetime, and their joint share: branch 3 at q = (0, 0, 1/5), ×2, 58 cm⁻¹, 7.3 km/s, 27 ps, 4.8%; branch 3 at q = (1/5, 0, 0), ×2, 54 cm⁻¹, 7.2 km/s, 22 ps, 3.6%; branch 3 at q = (0, 1/7, 0), ×2, 61 cm⁻¹, 6.4 km/s, 18 ps, 3.1%; branch 3 at q = (0, 1/7, 1/5), ×4, 85 cm⁻¹, 6.4 km/s, 11 ps, 2.9%; branch 2 at q = (1/5, 1/7, 0), ×4, 44 cm⁻¹, 3.6 km/s, 32 ps, 2.7%; branch 3 at q = (1/5, 0, −1/5), ×2, 56 cm⁻¹, 6.2 km/s, 20 ps, 2.7%; branch 2 at q = (0, 1/7, 1/5), ×4, 43 cm⁻¹, 3.7 km/s, 30 ps, 2.7%; branch 2 at q = (1/5, 0, 0), ×2, 28 cm⁻¹, 3.7 km/s, 54 ps, 2.4%. The modes nearest Γ also stand for the longer waves that the mesh misses, so their shares, and those of the lowest frequencies, depend on the mesh.", "It would be 4% higher without four-phonon scattering, the same with one isotope of each element, and 1% lower by relaxation times, which treat every collision as resisting the flow. Tunnelling between modes gives 11% of it, or 0.61 W/(m K), which is left out of the shares of the heat above. Our own correction for the longest sound waves, which phono3py's mesh samples poorly, gives 16% of the conductivity. In grains of 100 nm, whose walls scatter every phonon, it is 3.99 W/(m K), or 69% as much. That includes 0.61 W/(m K) of tunnelling, which was calculated again with the walls' scattering added to the modes' widths. Of the heat in those grains, tunnelling aside, half is carried below 85 cm⁻¹ and nine tenths below 296, and the lowest three branches carry 61%. With tunnelling, the conductivity within such a grain is 3.59 W/(m K) along a, 3.84 along b and 4.17 along c. Tunnelling isn't calculated again for the mean values without four-phonon scattering and with one isotope of each element, but is held at 0.61 W/(m K).", "By the fitted force constants, the lowest optical mode at Γ is 106 cm⁻¹, moving the atoms mostly along b, with 70% of its kinetic energy on Y and 21% on O (11% on O3); and the lowest mode of the waves that double the cell, at q = (0, 0, 1/2), is 64 cm⁻¹, with 54% of its kinetic energy on Y, 24% on O and 23% on V (13% on V2). A mode can be low because its atoms are heavy, so these shares needn't show which atom is held most loosely.", "A separate calculation of its harmonic spectrum, by frozen waves, found no imaginary mode at its own wavevectors.", "The remaining notes are on the crystal's structure and ground state.", "The crystal lies 50 meV per atom above another structure of this formula, a measured one (COD 1531189) in space group Pnma.", "In its magnetic order, a distortion strains the crystal by up to 0.2%, which is averaged out in the structure that is given."]}, "run_times": {"this_property": ["Drawing of randomly displaced supercells: 4 s on 4 vCPUs (AMD EPYC).", "r²SCAN+U single point, 40 runs (spin-polarised): from 2.2 min (120 atoms, 6 k-points) to 13 min (200 atoms, 2×2×2 k-mesh) on 16 vCPUs (AMD EPYC), summing to 3.6 h.", "PBEsol+U single point, 3 runs (40 atoms, spin-polarised): from 15 s (24 k-points) to 51 s (96 k-points) on 16 vCPUs (AMD EPYC), summing to 87 s.", "PBEsol+U search for the lowest filling of the orbitals (40 atoms, 8 k-points, spin-polarised, light settings): 7.3 min on 4 vCPUs (AMD EPYC).", "PBEsol+U relaxation (40 atoms, 24 k-points, spin-polarised, 6 steps): 32 s on 16 vCPUs (AMD EPYC).", "PBEsol+U single point with band energies, 2 runs (40 atoms, 96 k-points, spin-polarised): 33 s (bands at 14 k-points) and 67 s (bands at 68 k-points) on 16 vCPUs (AMD EPYC).", "PBEsol+U DFPT permittivity and Born charges with their ground state (40 atoms, 54 k-points, further k-points of its own for the field's response, spin-polarised): 5.2 min on 16 vCPUs (AMD EPYC).", "phono3py and FourPhonon, phonon Boltzmann transport with three-phonon scattering and randomly sampled four-phonon processes, after a fit of force constants to given forces (20 atoms, 350 three-phonon q-points): 4.5 min on 16 vCPUs (Intel Xeon).", "Together these used 61 vCPU-hours."]}}